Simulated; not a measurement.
{"formula": "La5O2NS4", "space_group": "C2/m", "property": "large polarons", "method": {"name": "r²SCAN, by Fröhlich's model and Feynman's solution of it, from the band masses, the Born charges and the vibrations at Γ", "program": "dft", "known_error": "In our tests on six simple semiconductors and halides, the electrons' coupling lay within 20% of the value that follows from measurements in five (listed by Devreese, arXiv:cond-mat/0004497) and was half of it in CuCl (whose measured phonon we took from memory), and holes, edges of d or f bands and compounds of Pb, Bi or Po weren't tested."}, "notes": ["Masses are in electron masses, at the polar phonons' energy from each band edge, and α is the Fröhlich coupling. The model leaves out short-range forces, which can trap a carrier whatever its α.", "Here k is in the reciprocal vectors of the cell that is given.", "The remaining notes are on the crystal's structure and ground state.", "The gap in r²SCAN is typically 20 to 30% too narrow, by our tests."], "values": {"electron_frohlich_coupling": 2.53, "electron_polaron_binding_meV": 115, "electron_polaron_mass_m_e": 2.8, "hole_frohlich_coupling": null, "hole_polaron_binding_meV": null, "hole_polaron_mass_m_e": null, "mean_longitudinal_polar_phonon_meV": 44}, "structure": {"cell": {"a": 15.785, "b": 4.097, "c": 16.789, "beta": 101.03}, "sites": [["La", "4i", 0.0165, 0, 0.1673], ["La", "4i", 0.0777, 0, 0.5933], ["La", "4i", 0.2666, 0, 0.2064], ["La", "4i", 0.3591, 0, 0.5859], ["La", "4i", 0.3756, 0, 0.9755], ["O", "4i", 0.138, 0, 0.0964], ["O", "4i", 0.4966, 0, 0.0857], ["N", "4i", 0.0728, 0, 0.4504], ["S", "4i", 0.1786, 0, 0.9005], ["S", "4i", 0.2869, 0, 0.4057], ["S", "4i", 0.3426, 0, 0.7567], ["S", "4i", 0.453, 0, 0.2835]], "relaxed_in": "r²SCAN", "starting_structure": "a calculated one from the Materials Project"}, "ground_state": {"method": "r²SCAN", "program": "dft", "energy_above_hull_meV_per_atom": 3, "magnetic_order": "none"}, "notes_on_the_results": {"notes": ["ε∞ is 5.92 and ε₀ is 19.9, and 1/ε∞ − 1/ε₀, as a mean over directions, is 0.119. The longitudinal polar modes that screen most lie between 28 and 61 meV.", "Electrons, at the zone-boundary point k = (1, 0, 0): the conductivity mass is 1.7, and α uses ⟨√m⟩² = 1.4. Summed over the polar modes, α is 2.53, and with a mean phonon of 44 meV the length √(ħ/2mω) is 7.9 Å. The polaron is bound by 115 meV, and its mass is 2.8.", "Holes, at a point near k = (0, 0.51, 0): the conductivity mass is 2.3, and α uses ⟨√m⟩² = 4.5. Summed over the polar modes, α is 4.58, and with a mean phonon of 43 meV the length √(ħ/2mω) is 4.4 Å. The polaron is bound by 213 meV, and its mass is 23. With the band's anisotropy, the coupling adds to the polaron's mass, to first order, as α = 8.45 would in a round band. By direction and band, the masses run from about 0.80 to 92 or more, so one mass stands for them only roughly. The polaron's mass is unsure, since at so strong a coupling it rises steeply with any error in α, and the carrier may trap itself. None of these numbers for the holes counts as a value, since in some directions their band turns back short of the energy at which its mass is fitted, so that the fitted masses jump from one direction to the next.", "Each band within 0.12 eV of an edge is calculated out to 0.4 Å⁻¹ from it, and interpolated smoothly between the calculated directions. The conductivity mass is from the carriers' mean squared speed in those bands, by Boltzmann's weights. Their kT is set to two fifths of the phonons' energy, so that a parabolic band's current would be carried at that energy.", "For the coupling and the range of masses, a band is taken as a parabola in each direction, which understates α and the polaron's mass where it flattens further out. Where it doesn't reach the phonons' energy, the parabola is fitted where it comes nearest to that, and is rough. In the coupling, a split-off band counts by its Boltzmann factor at 300 K, or is left out if it's over 0.04 eV away and flat in some direction. A polaron's mass is the conductivity mass times the factor that Feynman's whole solution gives for the ellipsoid that best fits its band."]}, "run_times": {"this_property": ["r²SCAN DFPT Γ-point phonons, permittivity and Born charges with their ground state (24 atoms, 40 k-points, further k-points of its own for the field's response): 2.1 min on 16 vCPUs (AMD EPYC).", "r²SCAN single point with band energies, 2 runs (24 atoms, 24 k-points): 41 s (bands at 105 k-points) and 46 s (bands at 196 k-points) on 16 vCPUs (AMD EPYC).", "Together these used 57 vCPU-minutes."]}}